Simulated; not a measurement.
{"formula": "MgCdS2", "space_group": "R3m", "property": "vacancy", "of": {"defect": "Mg vacancy", "charge": 0}, "method": {"name": "r²SCAN supercell, relaxed in a fixed cell", "program": "dft", "known_error": "In 25 pure metals the vacancy's energy was 0.3 eV from the measured one on average and up to 1.1 eV off, and five vacancies other than O's in compounds with a gap were 0.2 to 1.1 eV too low; no alloy or metallic compound was checked, and of magnetic compounds only two oxides, whose O vacancies were 0.3 and 0.9 eV too high."}, "notes": ["It is in a supercell of 64 atoms that repeats every 11.5 Å.", "In the compound the chemical potential of Mg is at most its element's, and wherever it is lower, the vacancy costs less by as much.", "Only the neutral defect was calculated, though in a crystal with a gap a charged one may cost less.", "The remaining notes are on the crystal's structure and ground state.", "The gap in r²SCAN is typically 20 to 30% too narrow, by our tests."], "caution": "Some of these results are doubtful; see the notes after them.", "structure": {"cell": {"a": 4.082, "c": 19.971}, "sites": [["Mg", "3a", 0, 0, 0], ["Cd", "3a", 0, 0, 0.4981], ["S", "3a", 0, 0, 0.3707], ["S", "3a", 0, 0, 0.8775]], "relaxed_in": "r²SCAN", "starting_structure": "a calculated one from the Alexandria database"}, "values": {"formation_energy_with_its_atom_put_in_its_element_eV": 6.27, "element_as": "hcp Mg (space group P6_3/mmc)", "change_of_net_moment_muB": 0.0}, "ground_state": {"method": "r²SCAN", "program": "dft", "energy_above_hull_meV_per_atom": 20, "magnetic_order": "none"}, "notes_on_the_results": {"notes": ["With no atom moved, it would take 6.83 eV in a run without spin, and perhaps far less with spin.", "Relaxing moves the nearest atoms: 4 S by between 0.75 Å inwards and 0.08 Å outwards. That counts only the distance from the site, and the whole move is up to 1.15 Å. The only distance that shortens by 0.4 Å or more, to under 3.6 Å, is S–S, from 3.97 to 2.12 Å.", "The crystal's gap in r²SCAN is 2.42 eV, and the vacancy leaves 4.0 electrons in it, about 0.3 eV above the valence band.", "A learned potential (PET-OMat) gave DFT its first guess, and found no other low minimum by pushing the atoms around this vacancy. Two further starting structures for DFT had a new bond between two of the vacancy's anions. One of those gave the lowest form. Also relaxed: the same site from its first guess, 0.26 eV higher (its largest move is S's 0.12 Å); the same site from a starting structure with bonded anions, 0.31 eV higher (its largest move is S's 1.01 Å and its shortest new contact is S–S at 2.12 Å)."]}, "run_times": {"this_property": ["The learned potential PET-OMat, relaxations of a supercell with a vacancy (63 atoms, 1 defect position): 41 s on 16 vCPUs (AMD EPYC).", "r²SCAN relaxation in a fixed cell, 5 runs (4 k-points): from 18 s (63 atoms, 4 steps) to 39 s (63 atoms, 9 steps) on 16 vCPUs (AMD EPYC), summing to 2.2 min.", "r²SCAN single point, 10 runs (63 atoms): from 19 s to 69 s (both of those: 4 k-points, spin-polarised) on 16 vCPUs (AMD EPYC), summing to 5.4 min.", "r²SCAN single point, 3 runs: from 5 s (4 atoms, 64 k-points) to 29 s (63 atoms, 4 k-points) on 4 vCPUs (AMD EPYC), summing to 41 s.", "Together these used 2.3 vCPU-hours.", "Its runs, timed or not, include those on the perfect crystal, but not any shared ones behind its element's energy."]}}